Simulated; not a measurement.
{"formula": "LaRh2GeP", "space_group": "P4/nmm", "property": "electric field gradients and quadrupole couplings", "method": {"name": "r²SCAN", "program": "dft", "known_error": "In our tests on 74 crystals, 83 quadrupole couplings of various elements lay typically 10% from the measured ones, and within 25% four times in five, though small ones can be far off."}, "notes": ["The gradients are for atoms at rest. Vzz is the tensor's principal value of largest size. A coupling is the size of eQVzz/h, for the isotope's tabulated quadrupole moment Q (Stone, IAEA, INDC(NDS)-0833, 2021). A site's number counts its element's sites in the structure's order."], "caution": "Some of these results are doubtful; see the notes after them.", "values": {"sites": {"La": {"Vzz_1e21_V_per_m2": 4.75, "asymmetry": 0.0, "Vzz_axis": "along c", "isotope": "139La", "quadrupole_coupling_size_MHz": 23.6, "highest_NQR_line_MHz": 5.07}, "Rh1": {"Vzz_1e21_V_per_m2": -2.8, "asymmetry": 0.0}, "Rh2": {"Vzz_1e21_V_per_m2": -1.9, "asymmetry": 0.0}, "Ge": {"Vzz_1e21_V_per_m2": -8.6, "asymmetry": 0.0, "isotope": "73Ge", "quadrupole_coupling_size_MHz": 40.7, "highest_NQR_line_MHz": 6.79}, "P": {"Vzz_1e21_V_per_m2": -1.56, "asymmetry": 0.0}}}, "structure": {"origin_choice": 2, "cell": {"a": 4.172, "c": 10.098}, "sites": [["La", "2c", 0.25, 0.25, 0.2497], ["Rh", "2a", 0.75, 0.25, 0], ["Rh", "2c", 0.25, 0.25, 0.6379], ["Ge", "2b", 0.75, 0.25, 0.5], ["P", "2c", 0.25, 0.25, 0.8693]], "relaxed_in": "r²SCAN", "starting_structure": "a calculated one, made by putting other elements into a structure from the Materials Project or the Crystallography Open Database and relaxing it with the learned potential PET-OMat"}, "ground_state": {"method": "r²SCAN", "program": "dft", "energy_above_hull_meV_per_atom": 22, "magnetic_order": "none"}, "notes_on_the_results": {"notes": ["At Rh1, Rh2, Ge and P, a coarser mesh of k-points may change the gradient by up to a quarter, or by 0.04 × 10²¹ V/m² where it is small."]}, "run_times": {"this_property": ["r²SCAN single point with electric field gradients (10 atoms, 2,250 k-points): 19 s on 16 vCPUs (AMD EPYC).", "r²SCAN single point with electric field gradients (10 atoms, 1,024 k-points): 34 s on 4 vCPUs (AMD EPYC).", "Together these used 7.3 vCPU-minutes."]}}